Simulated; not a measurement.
{"formula": "Hf3Ru3SiP2", "space_group": "P-62m", "property": "electric field gradients and quadrupole couplings", "method": {"name": "r²SCAN", "program": "dft", "known_error": "In our tests on 74 crystals, 83 quadrupole couplings of various elements lay typically 10% from the measured ones, and within 25% four times in five, though small ones can be far off."}, "notes": ["The gradients are for atoms at rest. Vzz is the tensor's principal value of largest size. A coupling is the size of eQVzz/h, for the isotope's tabulated quadrupole moment Q (Stone, IAEA, INDC(NDS)-0833, 2021).", "Spin–orbit coupling is left out, which can move the gradients at and beside Hf. In our tests it moved some heavy elements' by next to nothing, and Bi's in Bi₂Se₃ by over half."], "caution": "Some of these results are doubtful; see the notes after them.", "values": {"sites": {"Hf": {"Vzz_1e21_V_per_m2": -12.6, "asymmetry": 0.36, "Vzz_axis": "at right angles to c (towards a neighbouring Si)", "isotope": "177Hf", "quadrupole_coupling_size_MHz": 1030, "highest_NQR_line_MHz": 218}, "Ru": {"Vzz_1e21_V_per_m2": -4.47, "asymmetry": 0.39, "isotope": "101Ru", "quadrupole_coupling_size_MHz": 49.8, "highest_NQR_line_MHz": 14.5}, "Si": {"Vzz_1e21_V_per_m2": -2.93, "asymmetry": 0.0}, "P": {"Vzz_1e21_V_per_m2": -1.77, "asymmetry": 0.0}}}, "structure": {"cell": {"a": 6.437, "c": 3.779}, "sites": [["Hf", "3f", 0.4235, 0, 0], ["Ru", "3g", 0.752, 0, 0.5], ["Si", "1a", 0, 0, 0], ["P", "2d", "1/3", "2/3", 0.5]], "relaxed_in": "r²SCAN", "starting_structure": "a calculated one, made by putting other elements into a structure from the Materials Project or the Crystallography Open Database and relaxing it with the learned potential PET-OMat"}, "ground_state": {"method": "r²SCAN", "program": "dft", "energy_above_hull_meV_per_atom": 0, "magnetic_order": "none"}, "notes_on_the_results": {"notes": ["At Ru, Si and P, a coarser mesh of k-points may change the gradient by up to a quarter, or by 0.04 × 10²¹ V/m² where it is small."]}, "run_times": {"this_property": ["r²SCAN single point with electric field gradients (9 atoms, 3,718 k-points): 29 s on 16 vCPUs (AMD EPYC).", "r²SCAN single point with electric field gradients (9 atoms, 1,700 k-points): 50 s on 4 vCPUs (AMD EPYC).", "Together these used 11 vCPU-minutes."]}}